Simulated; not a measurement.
{"material": "Al0.75Sc0.25N with In on 2.08% of the cation sites, stress-free", "series": ["Al0.75Sc0.25N with 1 X on cation sites, in a cell of 48 formula units, stress-free: the element X changes", "Wurtzites with 1 In on cation sites, in a cell of 48 formula units, stress-free: the host changes", "Al0.75Sc0.25N with n In on cation sites, in a cell of 48 formula units, stress-free: the number n changes"], "method": "Plane-wave PAW DFT in our DFT code, with static nuclei, in a neutral periodic cell of 48 formula units, Al35Sc12InN48. Structures were searched with the learned potential PET-MAD, which also proposed the steps, and relaxed on r²SCAN+rVV10's forces at the k-point (¼, ¼, ¼). Values in r²SCAN, PBEsol and LDA are each relaxed again in that functional, on its own lattice, and HSE06's are single points on the r²SCAN+rVV10 structures. Energies, gaps and charges are taken on four k-points that include Γ, after a search for lower electronic states, which also tries spin in the main method, and in the others if the gap is narrow. A gap is between the last filled and the first empty level there, a defect's included. The smooth cutoff is centred at 570 eV, or 510 eV in HSE06. The cell's size and c/a are free, and it keeps its hexagonal shape. The cations are in one fixed quasi-random arrangement. Coordinations are Hoppe's effective ones, with their weighted bond lengths. The dopants' and vacancies' sites aren't searched again in the reversed state, so it can differ in energy. Uniform reversal is a climbing elastic band on which the columns of atoms along c are held in step. The atoms are otherwise free. A barrier is its top over the starting state. That top wasn't tested for a second unstable direction, so a lower way may lie beside it. The polarisation is half the charge that a reversal moves along c, by Berry phases. Those phases, and the images' and the reversed state's energies, are at (¼, ¼, ¼). The steepest slope is the field along c at which the band's own path would run downhill throughout. Nothing is relaxed in a field, so it only estimates the intrinsic coercive field. Real films switch by nuclei and moving walls, at lower fields. The free path holds no atoms, and its barrier depends on the cell's size. It was searched with PET-MAD, on which its way between the saddles rests. The other methods have only the saddle that is highest in the main one.", "known_errors": ["The checks against measurements give mean differences, for r²SCAN+rVV10 unless another method is named. Our marks were set beforehand. A value's is in brackets, and changes between compositions or stresses have to be within 50% of their size, with 80% going the right way.", "The polarisation, against the remanent one of AlScN, AlBN, AlYN, AlGdN, GaScN and ZnMgO films: 7% off on 15 values (mark 10%); the changes are 37% off; 6 of 6 go the right way. This met our marks.", "The steepest slope of a uniform reversal's energy against its polarisation, in stress-free cells, against alloy films' coercive fields: 4.0 times as large on 9 values (mark 50%). This missed our marks. In clamped AlScN it's 6 times. Films switch by nuclei and moving walls.", "That slope's relative changes, against those of coercive fields: the changes are 39% off; 12 of 14 go the right way. This met our marks.", "Barriers have no measured values. Other dopants weren't checked, nor the effects of vacancies.", "VASP's r²SCAN+rVV10 differs by 1% on 6 barriers (of 228 meV per formula unit on average).", "In undoped crystals, on 24 barriers (of 409 meV per formula unit on average), the differences from the RPA are 3% for r²SCAN+rVV10, 4% for r²SCAN, 8% for PBEsol, 4% for LDA and 2% for HSE06.", "The free path is searched twice, the second time harder, and the lower sound one is kept. ", "Our DFT code warns that the Berry phases' mesh is coarse, but 2×2×4 k-points changed 7 polarisations by 0.2% at most.", "Another quasi-random arrangement of the dopants changed 12 uniform barriers by 4% on average, and 19 meV per formula unit at most."], "starting_state": {"r²SCAN+rVV10": {"a_A": 3.226, "c_A": 5.024, "c_over_a": 1.558, "mean_u": 0.3899, "least_and_most_buckling_of_a_column_A": [0.35, 0.64], "volume_per_cation_site_A3": 22.63, "by_element": {"Al": {"coordination": 4.0, "bond_A": 1.903, "bader_charge_e": 2.5}, "Sc": {"coordination": 4.0, "bond_A": 2.074, "bader_charge_e": 1.89}, "In": {"coordination": 4.0, "bond_A": 2.116, "bader_charge_e": 1.52}, "N": {"coordination": 3.8, "bond_A": 1.934, "bader_charge_e": -2.32}}}, "gap_eV": {"r²SCAN+rVV10": 3.97, "HSE06": 4.84}}, "uniform_reversal": {"by the layered hexagonal structure": {"motion": "Each buckled layer flattens, and buckles the other way.", "barrier_meV_per_formula_unit": {"r²SCAN+rVV10": 128.6, "r²SCAN": 138.1, "PBEsol": 96.0, "LDA": 90.6, "HSE06": 127.0}, "polarisation_uC_per_cm2": {"r²SCAN+rVV10": 117.6, "r²SCAN": 117.9, "PBEsol": 116.5, "LDA": 117.7}, "steepest_slope_as_a_field_there_and_back_MV_per_cm": {"r²SCAN+rVV10": [18.3, 17.2], "r²SCAN": [19.4, 18.4], "PBEsol": [14.4, 13.7], "LDA": [14.2, 13.3]}, "reversed_state's_energy_meV_per_formula_unit": {"r²SCAN+rVV10": 7.3, "r²SCAN": 7.1, "PBEsol": 6.2, "LDA": 6.6}, "r²SCAN+rVV10": {"anions'_mean_travel_against_the_cations_A": 1.109, "effective_charge_of_an_anion_over_that_travel_e": -3.0, "images": {"charge_switched_uC_per_cm2": [0.0, 7.7, 18.4, 33.9, 56.0, 85.5, 120.8, 149.8, 179.1, 201.2, 216.8, 227.6, 235.3], "energy_meV_per_formula_unit": [0.0, 9.0, 34.7, 73.6, 112.0, 128.0, 124.0, 128.2, 113.2, 77.1, 40.3, 15.8, 7.3], "largest_force_left_eV_per_A": 0.03}}, "top": {"r²SCAN+rVV10": {"a_A": 3.38, "c_A": 4.357, "c_over_a": 1.289, "mean_u": 0.528, "least_and_most_buckling_of_a_column_A": [-0.14, -0.08], "volume_per_cation_site_A3": 21.55, "by_element": {"Al": {"coordination": 4.3, "bond_A": 1.948, "bader_charge_e": 2.51}, "Sc": {"coordination": 4.7, "bond_A": 2.102, "bader_charge_e": 1.88}, "In": {"coordination": 4.6, "bond_A": 2.129, "bader_charge_e": 1.62}, "N": {"coordination": 4.3, "bond_A": 1.981, "bader_charge_e": -2.34}}}, "gap_eV": {"r²SCAN+rVV10": 2.34, "HSE06": 3.2}}}}, "lowest_free_path_found": {"search": "PET-MAD relaxed 10 paths, towards 1 reversed state. The one that was kept, by its r²SCAN+rVV10 top, began as the route by the layered hexagonal structure, taken by single columns. It has 20 high summits in PET-MAD, of which r²SCAN+rVV10 refined 2.", "barrier_meV_per_formula_unit": {"r²SCAN+rVV10": 78.2, "r²SCAN": 76.0, "PBEsol": 73.9, "LDA": 76.3, "HSE06": 75.1}, "r²SCAN+rVV10": {"barrier_eV_per_cell": 3.75, "barrier_over_the_lowest_uniform_one": 0.61, "columns_at_the_top": {"under a fifth of the way": 15, "on their way": 1, "over four fifths of the way": 8}}, "top": {"r²SCAN+rVV10": {"a_A": 3.251, "c_A": 4.999, "c_over_a": 1.538, "mean_u": 0.4616, "least_and_most_buckling_of_a_column_A": [-0.62, 0.61], "volume_per_cation_site_A3": 22.89, "by_element": {"Al": {"coordination": 3.9, "bond_A": 1.9, "bader_charge_e": 2.5}, "Sc": {"coordination": 4.0, "bond_A": 2.075, "bader_charge_e": 1.89}, "In": {"coordination": 3.9, "bond_A": 2.117, "bader_charge_e": 1.56}, "N": {"coordination": 3.8, "bond_A": 1.93, "bader_charge_e": -2.32}}}, "gap_eV": {"r²SCAN+rVV10": 3.36, "HSE06": 4.22}}}, "changes": {"from": "AlN with Sc on 25% of the cation sites, stress-free", "the barrier to uniform reversal by the layered hexagonal structure, in meV per formula unit": {"r²SCAN+rVV10": 11.2, "r²SCAN": 11.3, "PBEsol": 10.6, "LDA": 10.8, "HSE06": 11.7, "methods_agree_on_the_sign": "yes"}, "the barrier on the lowest free path found, in meV per formula unit": {"r²SCAN+rVV10": 3.0, "r²SCAN": 2.8, "PBEsol": 2.5, "LDA": 2.9, "HSE06": 2.8, "methods_agree_on_the_sign": "yes"}, "the polarisation that reverses by the layered hexagonal structure, in μC/cm²": {"r²SCAN+rVV10": 0.7, "r²SCAN": 0.6, "PBEsol": 0.9, "LDA": 1.1, "methods_agree_on_the_sign": "yes"}}, "r²SCAN+rVV10_structure_at_the_top_by_the_layered_hexagonal_structure": {"cell_A": [[10.14, 0.0, 0.0], [0.0, 11.708, 0.0], [0.0, 0.0, 8.714]], "fractional_positions": {"Al": "0.9962 0.0049 0.9631; 0.1566 0.2515 0.9672; 0.9978 0.1646 0.2164; 0.1660 0.4097 0.2097; 0.9959 0.0033 0.4669; 0.1583 0.2501 0.4623; 0.9960 0.1671 0.7136; 0.1570 0.4132 0.7189; 0.9956 0.4953 0.9538; 0.1605 0.9250 0.2186; 0.9981 0.4959 0.4748; 0.1611 0.7545 0.4654; 0.9952 0.6653 0.7108; 0.1581 0.9193 0.7111; 0.3289 0.1713 0.2145; 0.5002 0.4146 0.2135; 0.5048 0.2492 0.4603; 0.3308 0.4966 0.9623; 0.5068 0.7466 0.9575; 0.5035 0.9190 0.2177; 0.5057 0.7528 0.4724; 0.5073 0.9164 0.7129; 0.8366 0.2498 0.9579; 0.6722 0.1634 0.2242; 0.6718 0.9988 0.4634; 0.8345 0.2467 0.4721; 0.6720 0.1629 0.7077; 0.8344 0.4157 0.7110; 0.6724 0.5044 0.9643; 0.8324 0.7506 0.9529; 0.8388 0.9215 0.2204; 0.6703 0.4991 0.4652; 0.8348 0.7549 0.4762; 0.6743 0.6688 0.7092; 0.8369 0.9194 0.7098", "Sc": "0.1571 0.7531 0.9670; 0.3311 0.9981 0.9684; 0.5072 0.2508 0.9761; 0.3341 0.9992 0.4661; 0.3286 0.1720 0.7175; 0.5087 0.4172 0.7196; 0.3372 0.6671 0.2176; 0.3281 0.4916 0.4677; 0.3319 0.6704 0.7160; 0.6746 0.9965 0.9696; 0.8338 0.4089 0.2201; 0.6687 0.6712 0.2219", "In": "0.9970 0.6644 0.2172", "N": "0.9987 0.0046 0.2320; 0.1606 0.2477 0.2269; 0.9994 0.1652 0.4813; 0.1520 0.4079 0.4844; 0.9976 0.0044 0.7283; 0.1491 0.2538 0.7338; 0.9954 0.1678 0.9790; 0.1608 0.4169 0.9753; 0.0108 0.4888 0.2364; 0.1692 0.7654 0.2351; 0.9992 0.6639 0.4888; 0.1522 0.9164 0.4791; 0.9971 0.4989 0.7234; 0.1519 0.7577 0.7248; 0.9828 0.6563 0.9635; 0.1518 0.9256 0.9824; 0.3340 0.0035 0.2276; 0.5026 0.2471 0.2323; 0.3306 0.1808 0.4731; 0.5130 0.4112 0.4762; 0.3327 0.9892 0.7257; 0.5143 0.2421 0.7281; 0.3209 0.1761 0.9848; 0.5041 0.4286 0.9817; 0.3308 0.4837 0.2238; 0.5014 0.7624 0.2377; 0.3324 0.6755 0.4785; 0.5140 0.9144 0.4812; 0.3209 0.4915 0.7328; 0.5151 0.7542 0.7241; 0.3426 0.6625 0.9755; 0.5027 0.9044 0.9810; 0.6695 0.9995 0.2344; 0.8354 0.2363 0.2393; 0.6678 0.1636 0.4755; 0.8319 0.4143 0.4848; 0.6717 0.0002 0.7237; 0.8323 0.2486 0.7214; 0.6833 0.1696 0.9870; 0.8340 0.4129 0.9712; 0.6579 0.4953 0.2301; 0.8326 0.7664 0.2422; 0.6697 0.6647 0.4840; 0.8356 0.9208 0.4818; 0.6826 0.5084 0.7308; 0.8343 0.7551 0.7182; 0.6716 0.6689 0.9726; 0.8484 0.9088 0.9792"}}, "run_times": ["one route's r²SCAN+rVV10 relaxations and elastic bands in our DFT code, with starts and steps from PET-MAD (96 atoms): 619 s on 8 vCPUs (AMD EPYC).", "a search for paths with PET-MAD, and its r²SCAN+rVV10 saddles in our DFT code, 2 runs (96 atoms): 2,483 to 5,253 s each on 16 vCPUs (AMD EPYC).", "r²SCAN+rVV10 single points in our DFT code, with a search for lower electronic states and Bader charges (96 atoms): 366 s on 16 vCPUs (AMD EPYC).", "the phases, bands and saddle relaxed again in r²SCAN, in our DFT code, with steps from PET-MAD (96 atoms): 576 s on 8 vCPUs (AMD EPYC).", "r²SCAN single points in our DFT code, with a search for lower electronic states (96 atoms): 142 s on 16 vCPUs (AMD EPYC).", "the phases, bands and saddle relaxed again in PBEsol, in our DFT code, with steps from PET-MAD (96 atoms): 574 s on 8 vCPUs (AMD EPYC).", "PBEsol single points in our DFT code, with a search for lower electronic states (96 atoms): 53 s on 16 vCPUs (AMD EPYC).", "the phases, bands and saddle relaxed again in LDA, in our DFT code, with steps from PET-MAD (96 atoms): 360 s on 8 vCPUs (AMD EPYC).", "LDA single points in our DFT code, with a search for lower electronic states (96 atoms): 51 s on 16 vCPUs (AMD EPYC).", "HSE06 single points in our DFT code, with a search for lower electronic states (96 atoms): 33 s on one H200.", "r²SCAN+rVV10 single points in our DFT code, with a search for lower electronic states and Berry phases (96 atoms): 293 s on 16 vCPUs (AMD EPYC).", "r²SCAN single points in our DFT code, with a search for lower electronic states and Berry phases (96 atoms): 201 s on 16 vCPUs (AMD EPYC).", "PBEsol single points in our DFT code, with a search for lower electronic states and Berry phases (96 atoms): 106 s on 16 vCPUs (AMD EPYC).", "LDA single points in our DFT code, with a search for lower electronic states and Berry phases (96 atoms): 58 s on 16 vCPUs (AMD EPYC)."]}